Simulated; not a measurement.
{"formula": "Ca2SnS3", "space_group": "Immm", "property": "effective masses", "method": {"name": "r²SCAN without spin–orbit coupling or phonons, as the bare bands' conductivity masses, averaged over each edge's carriers at 300 K", "program": "The DFT code and BoltzTraP2 26.3.1", "known_error": "In our tests against HSE06 with spin–orbit coupling, r²SCAN's mean masses were 8% off for the electrons of 12 semiconductors and 13% off for the holes of nine, which were mostly too light."}, "notes": ["A carrier's mass is the harmonic mean over directions.", "The distance to the next band is the least at one k-point, among the states within 0.1 eV of the edge.", "Spin–orbit coupling on its heavy atoms can change the masses markedly.", "Coordinates of k are in the reciprocal axes of the conventional cell.", "The remaining notes are on the crystal's structure and ground state.", "The gap in r²SCAN is typically 20 to 30% too narrow, by our tests."], "values": {"electron_mass_mₑ": 0.22, "electron_masses_by_direction_mₑ": {"along b": 0.082, "along a": 1.3, "along c": 1.6}, "electron_density_of_states_mass_mₑ": 0.92, "effective_density_of_conduction_states_at_300_K_per_cm3": 2.2e+19, "conduction_bottom_at": "zone-boundary point k = (0.5, 0.5, 0)", "distance_to_the_next_conduction_band_eV": 0.44, "hole_mass_mₑ": 0.34, "hole_masses_by_direction_mₑ": {"along b": 0.12, "along c": 1.6, "along a": 4.4}, "hole_density_of_states_mass_mₑ": 1.4, "effective_density_of_valence_states_at_300_K_per_cm3": 4e+19, "valence_top_at": "zone-boundary point k = (0, 0.5, 0.5)", "distance_to_the_next_valence_band_eV": 1.98}, "structure": {"cell": {"a": 4.057, "b": 5.744, "c": 12.265}, "sites": [["Ca", "4i", 0, 0, 0.3345], ["Sn", "2a", 0, 0, 0], ["S", "2d", 0.5, 0, 0.5], ["S", "4j", 0.5, 0, 0.1721]], "relaxed_in": "r²SCAN", "starting_structure": "a calculated one from the Alexandria database"}, "ground_state": {"method": "r²SCAN", "program": "dft", "energy_above_hull_meV_per_atom": 54, "magnetic_order": "none"}, "run_times": {"this_property": ["r²SCAN single point with band energies, 3 runs (6 atoms, 64 k-points): from 11 s (bands at 77 k-points) to 24 s (bands at 256 k-points) on 4 vCPUs (AMD EPYC), summing to 46 s.", "r²SCAN single point with band energies, 3 runs (6 atoms, 64 k-points): from 8 s to 10 s (both of those: bands at 320 k-points) on 16 vCPUs (AMD EPYC), summing to 28 s.", "BoltzTraP2, band interpolation and Boltzmann transport (6 atoms, 3 bands, 664 irreducible k-points): 31 s on 4 vCPUs (Intel Xeon).", "Together these used 13 vCPU-minutes."]}}